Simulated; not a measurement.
{"formula": "GdBiO3", "space_group": "R-3", "property": "electronic permittivity and Born charges", "method": {"name": "HSE06 perturbation theory, with the ions held, on the structure from r²SCAN, in its magnetic order", "program": "dft", "known_error": "In our tests of HSE06 on 15 magnetic insulators, beside four in which it gave no value or didn't finish, the electronic permittivity was typically 6% from the measured one, and no crystal's mean error was much over 10%, except in two compounds of Eu, whose values were 20 and 51% too high."}, "notes": ["The indices and the reflectance, at normal incidence, hold well below the gap and above the vibrations, and the polarisability is by Clausius and Mossotti's relation. A single permittivity is a mean over directions, and the single index and the reflectance follow from the mean electronic permittivity. The principal indices are listed lowest first, and the birefringence is their spread.", "Tensors have x along a and y in the plane of a and b, and a Born tensor is that of the atom at its site's listed position, with a row for each direction of the field.", "The structure's stability wasn't tested in HSE06.", "The values leave out spin–orbit coupling.", "The remaining notes are on the crystal's structure and ground state.", "With spin–orbit coupling a gap in r²SCAN is usually too narrow, so it needn't be nearer the real one than the gap without.", "r²SCAN can choose the wrong magnetic order, or give one to a crystal that really has none."], "caution": "Some of these results are doubtful; see the notes after them.", "structure": {"cell": {"a": 6.103, "c": 14.778}, "sites": [["Gd", "6c", 0, 0, 0.1365], ["Bi", "6c", 0, 0, 0.3562], ["O", "18f", 0.0405, 0.2867, 0.7454]], "relaxed_in": "r²SCAN", "starting_structure": "a calculated one from the Alexandria database"}, "values": {"electronic_permittivity": 4.71, "refractive_index": 2.17, "principal_refractive_indices": [2.122, 2.195, 2.195], "birefringence": 0.072, "reflectance_below_the_gap": 0.136, "electronic_polarisability_Å3_per_formula_unit": 10.5, "electronic_permittivity_tensor": [[4.82, 0, 0], [0, 4.82, 0], [0, 0, 4.5]], "born_charges_e": [{"site": "Gd", "mean": 4.02, "tensor": [[3.92, -0.28, 0], [0.28, 3.92, 0], [0, 0, 4.21]]}, {"site": "Bi", "mean": 4.21, "tensor": [[4.62, 0.1, 0], [-0.1, 4.62, 0], [0, 0, 3.38]]}, {"site": "O", "mean": -2.74, "tensor": [[-2.52, 0.4, -0.25], [0.28, -3.17, -0.88], [-0.56, -0.59, -2.53]]}]}, "ground_state": {"method": "r²SCAN", "program": "dft", "energy_above_hull_meV_per_atom": 81, "magnetic_order": "antiferromagnetic"}, "notes_on_the_results": {"notes": ["Those differ slightly, which adds to the error of any difference between the runs, and can by itself fail a check.", "The field's k-mesh was a little too coarse. So HSE06's response is corrected by half of the change that PBEsol shows from that mesh to a converged one, since HSE06's electronic permittivity changed by about that share in our tests. Uncorrected, the mean electronic permittivity is 4.62.", "The remaining notes are on the crystal's structure and ground state.", "Without spin–orbit coupling, a wide gap in r²SCAN of an oxide of Bi is typically within about 10% of the measured edge of absorption."]}, "run_times": {"this_property": ["HSE06 single point (10 atoms, 16 k-points, spin-polarised): 11 s on 16 vCPUs (AMD EPYC).", "HSE06 DFPT permittivity and Born charges with their ground state (10 atoms, 16 k-points, spin-polarised): 5.0 min on 16 vCPUs (Intel Xeon 6975P-C).", "PBEsol single point, 2 runs (10 atoms, spin-polarised): 10 s (4×4×4 k-mesh) and 23 s (6×6×6 k-mesh) on 4 vCPUs.", "PBEsol single point with band energies, 2 runs (10 atoms, 6×6×6 k-mesh, spin-polarised): 22 s (bands at 80 k-points) and 22 s (bands at 12 k-points) on 4 vCPUs.", "PBEsol DFPT permittivity and Born charges with their ground state (10 atoms, 16 k-points, spin-polarised): 50 s on 4 vCPUs (AMD EPYC 9R45).", "PBEsol DFPT permittivity and Born charges with their ground state (10 atoms, 98 k-points, further k-points of its own for the field's response, spin-polarised): 65 s on 4 vCPUs (AMD EPYC 9R45).", "Together these used 95 vCPU-minutes."]}}